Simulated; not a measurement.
{"formula": "K2NaUBr6", "space_group": "P2_1/c", "property": "magnetic ordering temperature, exchange couplings and magnons", "method": {"name": "r²SCAN+U (U = 1 eV on uranium) fit to collinear orders' energies, with a classical Monte Carlo", "program": "The DFT code and UppASD 6.0.2", "known_error": "Our tests had too few crystals with such spins to give its error."}, "notes": ["These values belong to the calculated collinear order, which may well not be the real one, and another order would have others.", "The couplings are from the energies of collinear orders, with the relaxed crystal held. 13 runs were made, in cells of up to 40 atoms. The k-meshes have 8 to 18 points.", "The remaining notes are on the crystal's structure and ground state.", "The ground state's moments on uranium are the spins alone, without the orbital moments that spin–orbit coupling brings. The real moments on uranium, and their order, may be quite different, or they may vanish.", "In our tests on UO₂, CeO₂ and CeF₃, the gap in r²SCAN+U was about 1 to 3 eV too narrow (against the measured gaps in Chen and Kaltsoyannis, J. Phys. Chem. C 126, 11426, 2022; Lukens et al., Chemical Science, 2023; and Itoh et al., Journal of Luminescence, 2009).", "With spin–orbit coupling a gap in r²SCAN+U is usually too narrow, so it needn't be nearer the real one than the gap without.", "r²SCAN+U can choose the wrong magnetic order, or give one to a crystal that really has none."], "caution": "Some of these results are doubtful; see the notes after them.", "structure": {"cell": {"a": 7.638, "b": 8.176, "c": 13.329, "beta": 123.71}, "sites": [["K", "4e", 0.214, 0.084, 0.7457], ["Na", "2a", 0, 0, 0], ["U", "2d", 0.5, 0, 0.5], ["Br", "4e", 0.132, 0.1915, 0.4422], ["Br", "4e", 0.2543, 0.6984, 0.439], ["Br", "4e", 0.3701, 0.0372, 0.2499]], "relaxed_in": "r²SCAN+U (U = 1 eV on uranium)", "starting_structure": "a calculated one from the Alexandria database"}, "values": {"curie_temperature_K": null}, "ground_state": {"method": "r²SCAN+U", "program": "dft", "energy_above_hull_meV_per_atom": 21, "magnetic_order": "ferromagnetic", "kind_of_order_is_decided_in_this_method": false}, "notes_on_the_results": {"notes": ["Because of the f moments of U, none of the figures below is given as a value.", "They are fitted to E = −Σ J e·e over pairs of unit vectors, so a positive J favours parallel spins. There are 4 couplings, out to 8.2 Å, which take in those of longer bonds. The fit misses the energies by 0.00 meV per spin, where those energies span 0.06 meV per spin. The spins are U 3.0 μB, by the orders' net moments. Spin–orbit coupling is left out, and the functional describes the f moments of U badly, so what follows may be far from the truth.", "No coupling reaches 0.01 meV, so its spins are as good as free, and there are no values.", "The remaining notes are on the crystal's structure and ground state.", "The magnetic order is undecided, since the lowest states are too close to rank with confidence. The spins lie 7.6 Å or more apart and hardly couple, so they would be paramagnetic at all but the lowest temperatures."]}, "run_times": {"this_property": ["r²SCAN+U single point, 13 runs (spin-polarised): from 37 s (20 atoms, 18 k-points) to 2.2 min (40 atoms, 8 k-points) on 16 vCPUs, summing to 16 min."]}}